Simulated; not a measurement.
{"formula": "ErNiAl2", "space_group": "Cmcm", "property": "electric field gradients and quadrupole couplings", "method": {"name": "r²SCAN", "program": "our DFT code", "known_error": "In our tests on 74 crystals, 83 quadrupole couplings of various elements lay typically 10% from the measured ones, and within 25% four times in five, though small ones can be far off."}, "notes": ["The gradients are for atoms at rest. Vzz is the tensor's principal value of largest size. A coupling is the size of eQVzz/h, for the isotope's tabulated quadrupole moment Q (Stone, IAEA, INDC(NDS)-0833, 2021).", "The gradient at Ni is less sure than the known error says. In our repeats of gradients over 0.3 × 10²¹ V/m² that passed our other checks, our DFT code's and VASP's sizes differed by over a quarter at 17 of 48 sites of Ni and 12 of 44 of Ir, against 4% of all others.", "In our tests on five metals of lanthanides with 4f in the core, each relaxed in both codes, our DFT code's and VASP's gradients at atoms other than the lanthanide and Pt differed by up to a quarter, and small ones and their asymmetries by more.", "Any hyperfine field from the 4f moments of Er is left out.", "The remaining notes are on the crystal's structure and ground state.", "Er is calculated as trivalent, with its 4f electrons held in the core, so their moment and levels are left out. Its PAW file is pslibrary's, regenerated with an added f projector that was set by agreement with VASP."], "caution": "Some of these results are doubtful; see the notes after them.", "structure": {"cell": {"a": 4.02, "b": 10.051, "c": 6.816}, "sites": [["Er", "4c", 0, 0.0613, 0.25], ["Ni", "4c", 0, 0.7848, 0.25], ["Al", "8f", 0, 0.3428, 0.0546]], "relaxed_in": "r²SCAN", "starting_structure": "a calculated one from the Materials Project"}, "values": {"sites": {"Er": {"Vzz_1e21_V_per_m2": null}, "Ni": {"Vzz_1e21_V_per_m2": 2.9, "asymmetry": 0.17, "isotope": "61Ni", "quadrupole_coupling_size_MHz": 11.4, "highest_NQR_line_MHz": 5.72}, "Al": {"Vzz_1e21_V_per_m2": 2.13, "asymmetry": 0.16, "Vzz_axis": "along b", "isotope": "27Al", "quadrupole_coupling_size_MHz": 7.56, "highest_NQR_line_MHz": 2.26}}}, "ground_state": {"method": "r²SCAN", "program": "our DFT code", "energy_above_hull_meV_per_atom": 0, "magnetic_order_without_4f_moments": "none"}, "notes_on_the_results": {"notes": ["In 10²¹ V/m², Vzz comes out as −16.4 (asymmetry 0.78) at Er. That isn't given as a value, since the 4f electrons are frozen as a round shell, which leaves out their own gradient.", "By Löwdin's projections, Al's p orbital along the axis of Vzz holds 0.75 electrons, and the two across it 0.84 each on average. These counts move charge from anions to cations, so they compare only between sites with like neighbours, and to about 0.03 electron. In our tests an imbalance of under 0.2 electron followed the gradient poorly.", "At Ni, a coarser mesh of k-points may change the gradient by up to a quarter, or by 0.04 × 10²¹ V/m² where it is small."]}, "run_times": {"this_property": ["Our DFT code, r²SCAN single point with electric field gradients, 2 runs (8 atoms): 11 s (1,344 k-points) and 19 s (2,880 k-points) on 16 vCPUs (AMD EPYC).", "Our DFT code, r²SCAN single point (8 atoms, 640 k-points): 26 s on 4 vCPUs (AMD EPYC).", "Together these used 9.7 vCPU-minutes."]}}